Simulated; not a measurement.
{"material": "amorphous Ge₀.₆Mg₀.₄O₁.₆ on 4H-SiC", "family": "amorphous insulators on GaN and silicon carbide", "design": {"channel": "4H-SiC", "host": "Ge", "guest": "Mg", "share": 0.4, "nitrogen": 0}, "what": "one periodic stack of amorphous Ge₀.₆Mg₀.₄O₁.₆ and 4H-SiC(0001), with two interfaces", "formula": "Mg17C120Ge26H24O81Si120", "method": "Quenched from the melt with the learned potential PET-MAD, and partly relaxed in r²SCAN with the channel's inner planes held. The barriers use this stack's line-up, HSE06 edges for the channel, and dielectric-dependent PBE0 edges for the vibrating glass. The channel is two mirrored halves, whose backs are capped with hydrogen and face each other across a gap.", "check_against_measurements": {"summary": "Barriers for holes were compared with 18 photoemission values from three groups, mostly of simple oxides on GaN. A change of insulator within one group's values was 0.63 eV off, against 1.03 eV for predicting no change, but among the metal oxides alone it was hardly better than predicting no change. Barriers for electrons failed the same check (1.6 eV off, no better than no change), and oxynitrides, the interface's own dipole and the other properties are unchecked.", "properties": {"barrier for holes": {"bar": "missed, with an error in a change of 0.63 eV, where 0.5 was allowed and predicting no change gives 1.03", "least_change_taken_as_resolved": "0.65 eV"}}, "failed": {"barrier for electrons": "an error in a change of 1.63 eV, against a bar of 0.50 and 1.60 for predicting no change"}}, "known_limit": "Against 12 measured cases on GaN and SiC, ten of this method's conduction edges were within about 0.8 eV, as often high as low. MgO's was about 3 eV too low, and that of an oxide of Al and Ti 1.5 eV too high. So a change in the barrier for electrons between insulators was no better than predicting none.", "caveats": ["By our own rule, a cell is partly crystallised if its cations' strongest Bragg peak is over half a perfect crystal's. Glassy ones have 0.15 to 0.4 of it, and some lie between.", "The hybrid's gaps of these glasses can miss those of real films by about 2 eV either way. Silica's is 9.9 eV against a measured 8.9 (Afanas'ev and Stesmans, 2000), and MgO's barriers on GaN are 2.3 eV for holes and 0.1 for electrons, against a measured 1.2 and 2.8 (Supardan and colleagues, 2019)."], "quench_ps": 13.8, "partly_crystallised": false, "strongest_bragg_peak_of_the_cations": 0.311, "barriers_ev": {"electrons": -0.696, "holes": 3.66}, "r2scan_gap_at_one_k_point_ev": 0.788, "largest_force_left_ev_angstrom": 0.093, "structure_from_learned_potential": {"lattice_angstrom": [[9.228, 5.328, 0.0], [-9.228, 5.328, 0.0], [0.0, 0.0, 45.859]], "sites_fractional": [["Si", 0.0006, 0.5023, 0.5959], ["Si", 0.1678, 0.8321, 0.5968], ["Si", 0.0025, 0.0037, 0.5979], ["Si", 0.1659, 0.3375, 0.5981], ["Si", 0.3328, 0.6706, 0.5972], ["Si", 0.3354, 0.1727, 0.5999], ["Si", 0.5006, 0.5031, 0.5981], ["Si", 0.6681, 0.8352, 0.5974], ["Si", 0.5056, 0.006, 0.5978], ["Si", 0.6677, 0.3324, 0.5964], ["Si", 0.8292, 0.6678, 0.5977], ["Si", 0.8368, 0.1697, 0.5956], ["C", 0.1675, 0.6679, 0.5828], ["C", 0.3352, 0.0028, 0.5853], ["C", 0.1683, 0.1714, 0.5846], ["C", 0.3336, 0.503, 0.5845], ["C", 0.5007, 0.8363, 0.5842], ["C", 0.5023, 0.337, 0.584], ["C", 0.6652, 0.6683, 0.5835], ["C", 0.8346, 0.0016, 0.5835], ["C", 0.6695, 0.1684, 0.5827], ["C", 0.8332, 0.5022, 0.5839], ["C", 0.0008, 0.8343, 0.5843], ["C", 0.0014, 0.336, 0.5829], ["Si", 0.167, 0.6669, 0.5421], ["Si", 0.3337, 0.0009, 0.5434], ["Si", 0.1672, 0.1677, 0.5433], ["Si", 0.3334, 0.5002, 0.543], ["Si", 0.5, 0.8338, 0.5428], ["Si", 0.5001, 0.334, 0.543], ["Si", 0.6662, 0.6666, 0.5427], ["Si", 0.8335, 0.0001, 0.5426], ["Si", 0.6668, 0.1666, 0.5421], ["Si", 0.833, 0.5005, 0.5427], ["Si", 0.0001, 0.8335, 0.543], ["Si", 0.0004, 0.3336, 0.5422], ["C", 0.1667, 0.5, 0.5291], ["C", 0.3333, 0.8333, 0.5291], ["C", 0.1667, 1.0, 0.5291], ["C", 0.3333, 0.3333, 0.5291], ["C", 0.5, 0.6667, 0.5291], ["C", 0.5, 0.1667, 0.5291], ["C", 0.6667, 0.5, 0.5291], ["C", 0.8333, 0.8333, 0.5291], ["C", 0.6667, 1.0, 0.5291], ["C", 0.8333, 0.3333, 0.5291], ["C", 0.0, 0.6667, 0.5291], ["C", 0.0, 0.1667, 0.5291], ["Si", 0.1667, 0.5, 0.4878], ["Si", 0.3333, 0.8333, 0.4878], ["Si", 0.1667, 1.0, 0.4878], ["Si", 0.3333, 0.3333, 0.4878], ["Si", 0.5, 0.6667, 0.4878], ["Si", 0.5, 0.1667, 0.4878], ["Si", 0.6667, 0.5, 0.4878], ["Si", 0.8333, 0.8333, 0.4878], ["Si", 0.6667, 1.0, 0.4878], ["Si", 0.8333, 0.3333, 0.4878], ["Si", 0.0, 0.6667, 0.4878], ["Si", 0.0, 0.1667, 0.4878], ["C", 0.1667, 0.6667, 0.474], ["C", 0.3333, 0.0, 0.474], ["C", 0.1667, 0.1667, 0.474], ["C", 0.3333, 0.5, 0.474], ["C", 0.5, 0.8333, 0.474], ["C", 0.5, 0.3333, 0.474], ["C", 0.6667, 0.6667, 0.474], ["C", 0.8333, 0.0, 0.474], ["C", 0.6667, 0.1667, 0.474], ["C", 0.8333, 0.5, 0.474], ["C", 0.0, 0.8333, 0.474], ["C", 0.0, 0.3333, 0.474], ["Si", 0.1667, 0.6667, 0.4329], ["Si", 0.3333, 0.0, 0.4329], ["Si", 0.1667, 0.1667, 0.4329], ["Si", 0.3333, 0.5, 0.4329], ["Si", 0.5, 0.8333, 0.4329], ["Si", 0.5, 0.3333, 0.4329], ["Si", 0.6667, 0.6667, 0.4329], ["Si", 0.8333, 0.0, 0.4329], ["Si", 0.6667, 0.1667, 0.4329], ["Si", 0.8333, 0.5, 0.4329], ["Si", 0.0, 0.8333, 0.4329], ["Si", 0.0, 0.3333, 0.4329], ["C", 1.0, 0.5, 0.4193], ["C", 0.1667, 0.8333, 0.4193], ["C", 0.0, 0.0, 0.4193], ["C", 0.1667, 0.3333, 0.4193], ["C", 0.3333, 0.6667, 0.4193], ["C", 0.3333, 0.1667, 0.4193], ["C", 0.5, 0.5, 0.4193], ["C", 0.6667, 0.8333, 0.4193], ["C", 0.5, 1.0, 0.4193], ["C", 0.6667, 0.3333, 0.4193], ["C", 0.8333, 0.6667, 0.4193], ["C", 0.8333, 0.1667, 0.4193], ["Si", 1.0, 0.5, 0.378], ["Si", 0.1667, 0.8333, 0.378], ["Si", 0.0, 0.0, 0.378], ["Si", 0.1667, 0.3333, 0.378], ["Si", 0.3333, 0.6667, 0.378], ["Si", 0.3333, 0.1667, 0.378], ["Si", 0.5, 0.5, 0.378], ["Si", 0.6667, 0.8333, 0.378], ["Si", 0.5, 1.0, 0.378], ["Si", 0.6667, 0.3333, 0.378], ["Si", 0.8333, 0.6667, 0.378], ["Si", 0.8333, 0.1667, 0.378], ["C", 0.1667, 0.6667, 0.3642], ["C", 0.3333, 0.0, 0.3642], ["C", 0.1667, 0.1667, 0.3642], ["C", 0.3333, 0.5, 0.3642], ["C", 0.5, 0.8333, 0.3642], ["C", 0.5, 0.3333, 0.3642], ["C", 0.6667, 0.6667, 0.3642], ["C", 0.8333, 0.0, 0.3642], ["C", 0.6667, 0.1667, 0.3642], ["C", 0.8333, 0.5, 0.3642], ["C", 0.0, 0.8333, 0.3642], ["C", 0.0, 0.3333, 0.3642], ["H", 0.1667, 0.6667, 0.3409], ["H", 0.3333, 0.0, 0.3409], ["H", 0.1667, 0.1667, 0.3409], ["H", 0.3333, 0.5, 0.3409], ["H", 0.5, 0.8333, 0.3409], ["H", 0.5, 0.3333, 0.3409], ["H", 0.6667, 0.6667, 0.3409], ["H", 0.8333, 0.0, 0.3409], ["H", 0.6667, 0.1667, 0.3409], ["H", 0.8333, 0.5, 0.3409], ["H", 0.0, 0.8333, 0.3409], ["H", 0.0, 0.3333, 0.3409], ["Si", 0.9974, 0.4983, 0.9978], ["Si", 0.1666, 0.8376, 0.9994], ["Si", 0.002, 0.0092, 0.9979], ["Si", 0.1663, 0.3353, 0.9977], ["Si", 0.3355, 0.6742, 0.9991], ["Si", 0.338, 0.1725, 0.9995], ["Si", 0.5008, 0.5001, 0.9996], ["Si", 0.6704, 0.8348, 0.9992], ["Si", 0.499, 0.0002, 0.9992], ["Si", 0.6628, 0.3361, 0.0032], ["Si", 0.8337, 0.6711, 0.9988], ["Si", 0.8291, 0.1695, 0.0012], ["C", 0.1652, 0.6682, 0.0127], ["C", 0.334, 0.0033, 0.0132], ["C", 0.1699, 0.171, 0.0127], ["C", 0.3338, 0.5043, 0.0119], ["C", 0.5033, 0.8359, 0.0131], ["C", 0.4973, 0.3359, 0.0154], ["C", 0.6668, 0.6678, 0.0133], ["C", 0.8337, 0.0024, 0.0135], ["C", 0.662, 0.1672, 0.0147], ["C", 0.835, 0.5044, 0.0132], ["C", 0.0002, 0.8387, 0.0122], ["C", 0.0006, 0.3352, 0.0134], ["Si", 0.166, 0.6665, 0.0542], ["Si", 0.3335, 0.0008, 0.0545], ["Si", 0.1671, 0.1674, 0.0542], ["Si", 0.3331, 0.5008, 0.054], ["Si", 0.5008, 0.8337, 0.0545], ["Si", 0.4988, 0.3335, 0.0556], ["Si", 0.6667, 0.6668, 0.0546], ["Si", 0.8336, 0.0002, 0.0545], ["Si", 0.6654, 0.166, 0.0553], ["Si", 0.8346, 0.5015, 0.0546], ["Si", 0.0001, 0.8345, 0.0541], ["Si", 0.0007, 0.334, 0.0544], ["C", 0.1667, 0.5, 0.0685], ["C", 0.3333, 0.8333, 0.0685], ["C", 0.1667, 1.0, 0.0685], ["C", 0.3333, 0.3333, 0.0685], ["C", 0.5, 0.6667, 0.0685], ["C", 0.5, 0.1667, 0.0685], ["C", 0.6667, 0.5, 0.0685], ["C", 0.8333, 0.8333, 0.0685], ["C", 0.6667, 1.0, 0.0685], ["C", 0.8333, 0.3333, 0.0685], ["C", 0.0, 0.6667, 0.0685], ["C", 0.0, 0.1667, 0.0685], ["Si", 0.1667, 0.5, 0.1098], ["Si", 0.3333, 0.8333, 0.1098], ["Si", 0.1667, 1.0, 0.1098], ["Si", 0.3333, 0.3333, 0.1098], ["Si", 0.5, 0.6667, 0.1098], ["Si", 0.5, 0.1667, 0.1098], ["Si", 0.6667, 0.5, 0.1098], ["Si", 0.8333, 0.8333, 0.1098], ["Si", 0.6667, 1.0, 0.1098], ["Si", 0.8333, 0.3333, 0.1098], ["Si", 0.0, 0.6667, 0.1098], ["Si", 0.0, 0.1667, 0.1098], ["C", 0.1667, 0.6667, 0.1236], ["C", 0.3333, 0.0, 0.1236], ["C", 0.1667, 0.1667, 0.1236], ["C", 0.3333, 0.5, 0.1236], ["C", 0.5, 0.8333, 0.1236], ["C", 0.5, 0.3333, 0.1236], ["C", 0.6667, 0.6667, 0.1236], ["C", 0.8333, 0.0, 0.1236], ["C", 0.6667, 0.1667, 0.1236], ["C", 0.8333, 0.5, 0.1236], ["C", 0.0, 0.8333, 0.1236], ["C", 0.0, 0.3333, 0.1236], ["Si", 0.1667, 0.6667, 0.1647], ["Si", 0.3333, 0.0, 0.1647], ["Si", 0.1667, 0.1667, 0.1647], ["Si", 0.3333, 0.5, 0.1647], ["Si", 0.5, 0.8333, 0.1647], ["Si", 0.5, 0.3333, 0.1647], ["Si", 0.6667, 0.6667, 0.1647], ["Si", 0.8333, 0.0, 0.1647], ["Si", 0.6667, 0.1667, 0.1647], ["Si", 0.8333, 0.5, 0.1647], ["Si", 0.0, 0.8333, 0.1647], ["Si", 0.0, 0.3333, 0.1647], ["C", 1.0, 0.5, 0.1783], ["C", 0.1667, 0.8333, 0.1783], ["C", 0.0, 0.0, 0.1783], ["C", 0.1667, 0.3333, 0.1783], ["C", 0.3333, 0.6667, 0.1783], ["C", 0.3333, 0.1667, 0.1783], ["C", 0.5, 0.5, 0.1783], ["C", 0.6667, 0.8333, 0.1783], ["C", 0.5, 1.0, 0.1783], ["C", 0.6667, 0.3333, 0.1783], ["C", 0.8333, 0.6667, 0.1783], ["C", 0.8333, 0.1667, 0.1783], ["Si", 1.0, 0.5, 0.2196], ["Si", 0.1667, 0.8333, 0.2196], ["Si", 0.0, 0.0, 0.2196], ["Si", 0.1667, 0.3333, 0.2196], ["Si", 0.3333, 0.6667, 0.2196], ["Si", 0.3333, 0.1667, 0.2196], ["Si", 0.5, 0.5, 0.2196], ["Si", 0.6667, 0.8333, 0.2196], ["Si", 0.5, 1.0, 0.2196], ["Si", 0.6667, 0.3333, 0.2196], ["Si", 0.8333, 0.6667, 0.2196], ["Si", 0.8333, 0.1667, 0.2196], ["C", 0.1667, 0.6667, 0.2334], ["C", 0.3333, 0.0, 0.2334], ["C", 0.1667, 0.1667, 0.2334], ["C", 0.3333, 0.5, 0.2334], ["C", 0.5, 0.8333, 0.2334], ["C", 0.5, 0.3333, 0.2334], ["C", 0.6667, 0.6667, 0.2334], ["C", 0.8333, 0.0, 0.2334], ["C", 0.6667, 0.1667, 0.2334], ["C", 0.8333, 0.5, 0.2334], ["C", 0.0, 0.8333, 0.2334], ["C", 0.0, 0.3333, 0.2334], ["H", 0.1667, 0.6667, 0.2567], ["H", 0.3333, 0.0, 0.2567], ["H", 0.1667, 0.1667, 0.2567], ["H", 0.3333, 0.5, 0.2567], ["H", 0.5, 0.8333, 0.2567], ["H", 0.5, 0.3333, 0.2567], ["H", 0.6667, 0.6667, 0.2567], ["H", 0.8333, 0.0, 0.2567], ["H", 0.6667, 0.1667, 0.2567], ["H", 0.8333, 0.5, 0.2567], ["H", 0.0, 0.8333, 0.2567], ["H", 0.0, 0.3333, 0.2567], ["O", 0.7604, 0.5241, 0.7617], ["O", 0.524, 0.6781, 0.6799], ["O", 0.5765, 0.2303, 0.6829], ["Ge", 0.0865, 0.3169, 0.8333], ["O", 0.9274, 0.5434, 0.7203], ["Ge", 0.828, 0.868, 0.7478], ["O", 0.642, 0.6094, 0.9156], ["O", 0.6647, 0.3138, 0.6321], ["O", 0.1575, 0.8111, 0.6329], ["O", 0.4378, 0.6126, 0.8806], ["Ge", 0.526, 0.9595, 0.7821], ["O", 0.0319, 0.2042, 0.8017], ["O", 0.1999, 0.6886, 0.9191], ["O", 0.8596, 0.2351, 0.9143], ["O", 0.0147, 0.2218, 0.6838], ["Ge", 0.3532, 0.8636, 0.7175], ["O", 0.0679, 0.7471, 0.6819], ["O", 0.159, 0.3579, 0.6341], ["O", 0.3312, 0.6896, 0.9628], ["O", 0.0505, 0.5531, 0.7718], ["O", 0.1842, 0.8007, 0.7396], ["O", 0.0711, 0.4678, 0.8248], ["O", 0.8176, 0.6707, 0.6332], ["Ge", 0.5257, 0.1609, 0.721], ["O", 0.8066, 0.1689, 0.9666], ["O", 0.8321, 0.9052, 0.915], ["O", 0.3611, 0.3285, 0.9151], ["Mg", 0.5879, 0.302, 0.8771], ["Ge", 0.1834, 0.6934, 0.659], ["Mg", 0.3918, 0.2828, 0.8326], ["Ge", 0.3379, 0.4233, 0.8859], ["Mg", 0.8695, 0.1558, 0.7716], ["O", 0.3468, 0.1902, 0.6342], ["Mg", 0.5267, 0.8505, 0.6597], ["O", 0.9299, 0.9127, 0.7821], ["Ge", 0.6217, 0.5495, 0.7772], ["O", 0.5541, 0.3662, 0.802], ["O", 0.5247, 0.4426, 0.8648], ["Mg", 0.5102, 0.3385, 0.6554], ["Mg", 0.789, 0.3203, 0.9438], ["O", 0.9839, 0.5046, 0.878], ["O", 0.1806, 0.8362, 0.869], ["O", 0.5096, 0.9888, 0.7416], ["O", 0.6926, 0.9829, 0.7869], ["Mg", 0.8425, 0.7631, 0.8231], ["Ge", 0.8674, 0.4424, 0.755], ["Ge", 0.6769, 0.1755, 0.656], ["Ge", 0.6548, 0.2783, 0.8063], ["Ge", 0.0182, 0.7327, 0.7187], ["O", 0.9933, 0.3165, 0.737], ["Mg", 0.8391, 0.0476, 0.9418], ["O", 0.7608, 0.7646, 0.861], ["O", 0.9981, 0.0006, 0.6329], ["O", 0.9217, 0.6309, 0.8236], ["Ge", 0.224, 0.6851, 0.7646], ["O", 0.3458, 0.8018, 0.6813], ["O", 0.2591, 0.1662, 0.7947], ["Ge", 0.3332, 0.2668, 0.7607], ["O", 0.8075, 0.3087, 0.7844], ["O", 0.3509, 0.8045, 0.7897], ["O", 0.6231, 0.3273, 0.9171], ["Ge", 0.0659, 0.0523, 0.8038], ["O", 0.8285, 0.8292, 0.677], ["O", 0.6888, 0.0401, 0.6783], ["Ge", 0.7634, 0.7537, 0.9379], ["O", 0.1694, 0.4115, 0.9018], ["O", 0.4843, 0.9814, 0.9636], ["O", 0.6871, 0.8363, 0.9629], ["Ge", 0.3224, 0.8528, 0.944], ["Ge", 0.9889, 0.3372, 0.8904], ["Ge", 0.6775, 0.6724, 0.6635], ["O", 0.6695, 0.836, 0.633], ["O", 0.7435, 0.3342, 0.8415], ["Ge", 0.0135, 0.3628, 0.6566], ["O", 0.8332, 0.6786, 0.9628], ["Mg", 0.9913, 0.836, 0.654], ["O", 0.1473, 0.0513, 0.8994], ["O", 0.1468, 0.5255, 0.676], ["O", 0.6551, 0.663, 0.805], ["Mg", 0.1746, 0.5105, 0.9432], ["O", 0.1735, 0.1984, 0.7403], ["O", 0.3423, 0.6951, 0.7351], ["O", 0.3547, 0.1924, 0.9627], ["O", 0.8459, 0.3256, 0.6741], ["O", 0.2534, 0.3451, 0.8479], ["O", 0.401, 0.1459, 0.8617], ["Mg", 0.8269, 0.1713, 0.7099], ["O", 0.4342, 0.4618, 0.7619], ["Mg", 0.4686, 0.6022, 0.7229], ["O", 0.9888, 0.4816, 0.9621], ["Mg", 0.8532, 0.0095, 0.6592], ["O", 0.5168, 0.099, 0.8011], ["Ge", 0.513, 0.348, 0.9433], ["O", 0.9335, 0.7198, 0.9027], ["O", 0.0102, 0.5049, 0.6316], ["Ge", 0.079, 0.703, 0.8957], ["O", 0.1698, 0.3382, 0.962], ["O", 0.4988, 0.5085, 0.6342], ["O", 0.177, 0.8483, 0.9636], ["O", 0.6516, 0.5112, 0.68], ["O", 0.8462, 0.1811, 0.6321], ["Ge", 0.2783, 0.012, 0.8862], ["Ge", 0.6149, 0.6303, 0.8784], ["O", 0.0235, 0.9657, 0.8363], ["Mg", 0.1824, 0.1678, 0.9388], ["O", 0.9584, 0.8472, 0.7274], ["Ge", 0.1297, 0.305, 0.7165], ["O", 0.328, 0.6803, 0.6336], ["O", 0.4733, 0.2503, 0.7456], ["O", 0.8391, 0.0267, 0.7359], ["O", 0.3572, 0.0241, 0.7063], ["O", 0.6618, 0.7027, 0.7459], ["O", 0.3006, 0.4268, 0.7027], ["O", 0.0044, 0.0321, 0.9627], ["O", 0.6491, 0.3369, 0.9681], ["O", 0.509, 0.4896, 0.9639], ["Ge", 0.9305, 0.4952, 0.8394], ["O", 0.7246, 0.2755, 0.7288], ["Mg", 0.9517, 0.8993, 0.8831], ["Mg", 0.7599, 0.4261, 0.6947], ["Mg", 0.3359, 0.5158, 0.6618], ["O", 0.9546, 0.2272, 0.8597], ["O", 0.5338, 0.0186, 0.6336], ["O", 0.373, 0.9802, 0.9142]]}, "structure_after_r2scan": {"lattice_angstrom": [[9.228, 5.328, 0.0], [-9.228, 5.328, 0.0], [0.0, 0.0, 45.859]], "sites_fractional": [["Si", 0.0003, 0.5007, 0.5962], ["Si", 0.1669, 0.8295, 0.5972], ["Si", 0.0012, 0.9998, 0.5983], ["Si", 0.1644, 0.3332, 0.5982], ["Si", 0.3316, 0.6667, 0.597], ["Si", 0.3335, 0.1692, 0.6001], ["Si", 0.5005, 0.5005, 0.5982], ["Si", 0.6667, 0.8323, 0.5973], ["Si", 0.5036, 0.0023, 0.5976], ["Si", 0.6668, 0.3291, 0.5967], ["Si", 0.8277, 0.6642, 0.5978], ["Si", 0.8359, 0.1667, 0.5956], ["C", 0.1668, 0.6655, 0.583], ["C", 0.3338, 0.0003, 0.5855], ["C", 0.1666, 0.1677, 0.5848], ["C", 0.3328, 0.4994, 0.5849], ["C", 0.4993, 0.8331, 0.5843], ["C", 0.5015, 0.3342, 0.5844], ["C", 0.6645, 0.6659, 0.5836], ["C", 0.8339, 0.9991, 0.5838], ["C", 0.6685, 0.1655, 0.583], ["C", 0.8325, 0.4993, 0.5843], ["C", 0.9996, 0.8312, 0.5846], ["C", 0.0004, 0.3341, 0.5833], ["Si", 0.1668, 0.6666, 0.5422], ["Si", 0.3333, 0.0002, 0.5434], ["Si", 0.1668, 0.167, 0.5433], ["Si", 0.3333, 0.4995, 0.543], ["Si", 0.4997, 0.8332, 0.5428], ["Si", 0.5001, 0.3336, 0.5431], ["Si", 0.6661, 0.6662, 0.5426], ["Si", 0.8335, 0.9996, 0.5426], ["Si", 0.6667, 0.1662, 0.5422], ["Si", 0.8329, 0.5, 0.5427], ["Si", 0.9999, 0.833, 0.543], ["Si", 0.0003, 0.3333, 0.5423], ["C", 0.1667, 0.5, 0.5291], ["C", 0.3333, 0.8333, 0.5291], ["C", 0.1667, 1.0, 0.5291], ["C", 0.3333, 0.3333, 0.5291], ["C", 0.5, 0.6667, 0.5291], ["C", 0.5, 0.1667, 0.5291], ["C", 0.6667, 0.5, 0.5291], ["C", 0.8333, 0.8333, 0.5291], ["C", 0.6667, 1.0, 0.5291], ["C", 0.8333, 0.3333, 0.5291], ["C", 0.0, 0.6667, 0.5291], ["C", 0.0, 0.1667, 0.5291], ["Si", 0.1667, 0.5, 0.4878], ["Si", 0.3333, 0.8333, 0.4878], ["Si", 0.1667, 1.0, 0.4878], ["Si", 0.3333, 0.3333, 0.4878], ["Si", 0.5, 0.6667, 0.4878], ["Si", 0.5, 0.1667, 0.4878], ["Si", 0.6667, 0.5, 0.4878], ["Si", 0.8333, 0.8333, 0.4878], ["Si", 0.6667, 1.0, 0.4878], ["Si", 0.8333, 0.3333, 0.4878], ["Si", 0.0, 0.6667, 0.4878], ["Si", 0.0, 0.1667, 0.4878], ["C", 0.1667, 0.6667, 0.474], ["C", 0.3333, 0.0, 0.474], ["C", 0.1667, 0.1667, 0.474], ["C", 0.3333, 0.5, 0.474], ["C", 0.5, 0.8333, 0.474], ["C", 0.5, 0.3333, 0.474], ["C", 0.6667, 0.6667, 0.474], ["C", 0.8333, 0.0, 0.474], ["C", 0.6667, 0.1667, 0.474], ["C", 0.8333, 0.5, 0.474], ["C", 0.0, 0.8333, 0.474], ["C", 0.0, 0.3333, 0.474], ["Si", 0.1667, 0.6667, 0.4329], ["Si", 0.3333, 0.0, 0.4329], ["Si", 0.1667, 0.1667, 0.4329], ["Si", 0.3333, 0.5, 0.4329], ["Si", 0.5, 0.8333, 0.4329], ["Si", 0.5, 0.3333, 0.4329], ["Si", 0.6667, 0.6667, 0.4329], ["Si", 0.8333, 0.0, 0.4329], ["Si", 0.6667, 0.1667, 0.4329], ["Si", 0.8333, 0.5, 0.4329], ["Si", 0.0, 0.8333, 0.4329], ["Si", 0.0, 0.3333, 0.4329], ["C", 1.0, 0.5, 0.4193], ["C", 0.1667, 0.8333, 0.4193], ["C", 0.0, 0.0, 0.4193], ["C", 0.1667, 0.3333, 0.4193], ["C", 0.3333, 0.6667, 0.4193], ["C", 0.3333, 0.1667, 0.4193], ["C", 0.5, 0.5, 0.4193], ["C", 0.6667, 0.8333, 0.4193], ["C", 0.5, 1.0, 0.4193], ["C", 0.6667, 0.3333, 0.4193], ["C", 0.8333, 0.6667, 0.4193], ["C", 0.8333, 0.1667, 0.4193], ["Si", 1.0, 0.5, 0.378], ["Si", 0.1667, 0.8333, 0.378], ["Si", 0.0, 0.0, 0.378], ["Si", 0.1667, 0.3333, 0.378], ["Si", 0.3333, 0.6667, 0.378], ["Si", 0.3333, 0.1667, 0.378], ["Si", 0.5, 0.5, 0.378], ["Si", 0.6667, 0.8333, 0.378], ["Si", 0.5, 1.0, 0.378], ["Si", 0.6667, 0.3333, 0.378], ["Si", 0.8333, 0.6667, 0.378], ["Si", 0.8333, 0.1667, 0.378], ["C", 0.1667, 0.6667, 0.3642], ["C", 0.3333, 0.0, 0.3642], ["C", 0.1667, 0.1667, 0.3642], ["C", 0.3333, 0.5, 0.3642], ["C", 0.5, 0.8333, 0.3642], ["C", 0.5, 0.3333, 0.3642], ["C", 0.6667, 0.6667, 0.3642], ["C", 0.8333, 0.0, 0.3642], ["C", 0.6667, 0.1667, 0.3642], ["C", 0.8333, 0.5, 0.3642], ["C", 0.0, 0.8333, 0.3642], ["C", 0.0, 0.3333, 0.3642], ["H", 0.1667, 0.6667, 0.3409], ["H", 0.3333, 0.0, 0.3409], ["H", 0.1667, 0.1667, 0.3409], ["H", 0.3333, 0.5, 0.3409], ["H", 0.5, 0.8333, 0.3409], ["H", 0.5, 0.3333, 0.3409], ["H", 0.6667, 0.6667, 0.3409], ["H", 0.8333, 0.0, 0.3409], ["H", 0.6667, 0.1667, 0.3409], ["H", 0.8333, 0.5, 0.3409], ["H", 0.0, 0.8333, 0.3409], ["H", 0.0, 0.3333, 0.3409], ["Si", 0.9965, 0.4956, 0.9984], ["Si", 0.166, 0.835, 0.9997], ["Si", 0.0016, 0.0066, 0.9985], ["Si", 0.1656, 0.3324, 0.9982], ["Si", 0.3345, 0.6714, 0.9997], ["Si", 0.3376, 0.1697, 0.0002], ["Si", 0.5003, 0.4976, 0.9999], ["Si", 0.6684, 0.8322, 0.9998], ["Si", 0.4982, 0.9978, 0.9998], ["Si", 0.6631, 0.3341, 0.0036], ["Si", 0.833, 0.6686, 0.9992], ["Si", 0.8283, 0.1668, 0.0015], ["C", 0.1645, 0.6661, 0.0128], ["C", 0.3331, 0.0009, 0.0135], ["C", 0.1695, 0.1687, 0.0129], ["C", 0.3335, 0.502, 0.012], ["C", 0.5024, 0.8337, 0.0134], ["C", 0.4975, 0.334, 0.0155], ["C", 0.6659, 0.6655, 0.0134], ["C", 0.8328, 0.0001, 0.0136], ["C", 0.6619, 0.1655, 0.0149], ["C", 0.8345, 0.5026, 0.0134], ["C", 0.9998, 0.8364, 0.0123], ["C", 0.9999, 0.3325, 0.0136], ["Si", 0.1658, 0.666, 0.0543], ["Si", 0.3333, 0.0004, 0.0547], ["Si", 0.167, 0.1669, 0.0544], ["Si", 0.3332, 0.5004, 0.0541], ["Si", 0.5007, 0.8333, 0.0547], ["Si", 0.4988, 0.3332, 0.0557], ["Si", 0.6664, 0.6663, 0.0547], ["Si", 0.8334, 0.9998, 0.0547], ["Si", 0.6652, 0.1656, 0.0554], ["Si", 0.8345, 0.5012, 0.0547], ["Si", 0.0, 0.834, 0.0542], ["Si", 0.0005, 0.3334, 0.0545], ["C", 0.1667, 0.5, 0.0685], ["C", 0.3333, 0.8333, 0.0685], ["C", 0.1667, 1.0, 0.0685], ["C", 0.3333, 0.3333, 0.0685], ["C", 0.5, 0.6667, 0.0685], ["C", 0.5, 0.1667, 0.0685], ["C", 0.6667, 0.5, 0.0685], ["C", 0.8333, 0.8333, 0.0685], ["C", 0.6667, 1.0, 0.0685], ["C", 0.8333, 0.3333, 0.0685], ["C", 0.0, 0.6667, 0.0685], ["C", 0.0, 0.1667, 0.0685], ["Si", 0.1667, 0.5, 0.1098], ["Si", 0.3333, 0.8333, 0.1098], ["Si", 0.1667, 1.0, 0.1098], ["Si", 0.3333, 0.3333, 0.1098], ["Si", 0.5, 0.6667, 0.1098], ["Si", 0.5, 0.1667, 0.1098], ["Si", 0.6667, 0.5, 0.1098], ["Si", 0.8333, 0.8333, 0.1098], ["Si", 0.6667, 1.0, 0.1098], ["Si", 0.8333, 0.3333, 0.1098], ["Si", 0.0, 0.6667, 0.1098], ["Si", 0.0, 0.1667, 0.1098], ["C", 0.1667, 0.6667, 0.1236], ["C", 0.3333, 0.0, 0.1236], ["C", 0.1667, 0.1667, 0.1236], ["C", 0.3333, 0.5, 0.1236], ["C", 0.5, 0.8333, 0.1236], ["C", 0.5, 0.3333, 0.1236], ["C", 0.6667, 0.6667, 0.1236], ["C", 0.8333, 0.0, 0.1236], ["C", 0.6667, 0.1667, 0.1236], ["C", 0.8333, 0.5, 0.1236], ["C", 0.0, 0.8333, 0.1236], ["C", 0.0, 0.3333, 0.1236], ["Si", 0.1667, 0.6667, 0.1647], ["Si", 0.3333, 0.0, 0.1647], ["Si", 0.1667, 0.1667, 0.1647], ["Si", 0.3333, 0.5, 0.1647], ["Si", 0.5, 0.8333, 0.1647], ["Si", 0.5, 0.3333, 0.1647], ["Si", 0.6667, 0.6667, 0.1647], ["Si", 0.8333, 0.0, 0.1647], ["Si", 0.6667, 0.1667, 0.1647], ["Si", 0.8333, 0.5, 0.1647], ["Si", 0.0, 0.8333, 0.1647], ["Si", 0.0, 0.3333, 0.1647], ["C", 1.0, 0.5, 0.1783], ["C", 0.1667, 0.8333, 0.1783], ["C", 0.0, 0.0, 0.1783], ["C", 0.1667, 0.3333, 0.1783], ["C", 0.3333, 0.6667, 0.1783], ["C", 0.3333, 0.1667, 0.1783], ["C", 0.5, 0.5, 0.1783], ["C", 0.6667, 0.8333, 0.1783], ["C", 0.5, 1.0, 0.1783], ["C", 0.6667, 0.3333, 0.1783], ["C", 0.8333, 0.6667, 0.1783], ["C", 0.8333, 0.1667, 0.1783], ["Si", 1.0, 0.5, 0.2196], ["Si", 0.1667, 0.8333, 0.2196], ["Si", 0.0, 0.0, 0.2196], ["Si", 0.1667, 0.3333, 0.2196], ["Si", 0.3333, 0.6667, 0.2196], ["Si", 0.3333, 0.1667, 0.2196], ["Si", 0.5, 0.5, 0.2196], ["Si", 0.6667, 0.8333, 0.2196], ["Si", 0.5, 1.0, 0.2196], ["Si", 0.6667, 0.3333, 0.2196], ["Si", 0.8333, 0.6667, 0.2196], ["Si", 0.8333, 0.1667, 0.2196], ["C", 0.1667, 0.6667, 0.2334], ["C", 0.3333, 0.0, 0.2334], ["C", 0.1667, 0.1667, 0.2334], ["C", 0.3333, 0.5, 0.2334], ["C", 0.5, 0.8333, 0.2334], ["C", 0.5, 0.3333, 0.2334], ["C", 0.6667, 0.6667, 0.2334], ["C", 0.8333, 0.0, 0.2334], ["C", 0.6667, 0.1667, 0.2334], ["C", 0.8333, 0.5, 0.2334], ["C", 0.0, 0.8333, 0.2334], ["C", 0.0, 0.3333, 0.2334], ["H", 0.1667, 0.6667, 0.2567], ["H", 0.3333, 0.0, 0.2567], ["H", 0.1667, 0.1667, 0.2567], ["H", 0.3333, 0.5, 0.2567], ["H", 0.5, 0.8333, 0.2567], ["H", 0.5, 0.3333, 0.2567], ["H", 0.6667, 0.6667, 0.2567], ["H", 0.8333, 0.0, 0.2567], ["H", 0.6667, 0.1667, 0.2567], ["H", 0.8333, 0.5, 0.2567], ["H", 0.0, 0.8333, 0.2567], ["H", 0.0, 0.3333, 0.2567], ["O", 0.7649, 0.4951, 0.7628], ["O", 0.5207, 0.6681, 0.6801], ["O", 0.5699, 0.2165, 0.6827], ["Ge", 0.0826, 0.2914, 0.8336], ["O", 0.9236, 0.5217, 0.72], ["Ge", 0.827, 0.8485, 0.7466], ["O", 0.6395, 0.6018, 0.9156], ["O", 0.6628, 0.3076, 0.6326], ["O", 0.1552, 0.8052, 0.6333], ["O", 0.4354, 0.5974, 0.8799], ["Ge", 0.519, 0.9362, 0.7817], ["O", 0.0256, 0.1787, 0.8022], ["O", 0.1963, 0.6761, 0.9193], ["O", 0.8592, 0.2275, 0.9147], ["O", 0.0088, 0.2105, 0.6848], ["Ge", 0.348, 0.8443, 0.7169], ["O", 0.0569, 0.7254, 0.6811], ["O", 0.1548, 0.3481, 0.6345], ["O", 0.33, 0.6849, 0.9632], ["O", 0.0516, 0.5311, 0.7721], ["O", 0.1785, 0.7766, 0.7388], ["O", 0.0689, 0.443, 0.8249], ["O", 0.8135, 0.6623, 0.6336], ["Ge", 0.5195, 0.1422, 0.7202], ["O", 0.8047, 0.1628, 0.9669], ["O", 0.8324, 0.8951, 0.9158], ["O", 0.3589, 0.3174, 0.9152], ["Mg", 0.5883, 0.288, 0.8777], ["Ge", 0.1723, 0.6744, 0.6574], ["Mg", 0.3965, 0.2707, 0.833], ["Ge", 0.3347, 0.4092, 0.886], ["Mg", 0.8611, 0.1254, 0.7725], ["O", 0.3422, 0.1849, 0.6345], ["Mg", 0.5173, 0.8377, 0.6587], ["O", 0.9253, 0.8952, 0.7815], ["Ge", 0.626, 0.5236, 0.777], ["O", 0.5547, 0.3438, 0.8019], ["O", 0.5281, 0.4297, 0.8649], ["Mg", 0.5073, 0.3292, 0.6553], ["Mg", 0.7907, 0.3157, 0.9443], ["O", 0.9835, 0.4865, 0.8771], ["O", 0.189, 0.8237, 0.8683], ["O", 0.5018, 0.9691, 0.7416], ["O", 0.6825, 0.9522, 0.7866], ["Mg", 0.8439, 0.7453, 0.8236], ["Ge", 0.873, 0.4118, 0.7535], ["Ge", 0.6724, 0.1654, 0.6556], ["Ge", 0.6556, 0.256, 0.8055], ["Ge", 0.0124, 0.7101, 0.718], ["O", 0.9793, 0.3004, 0.738], ["Mg", 0.8383, 0.0396, 0.9426], ["O", 0.7584, 0.754, 0.8606], ["O", 0.9941, 0.9921, 0.6335], ["O", 0.927, 0.6176, 0.8249], ["Ge", 0.2219, 0.6657, 0.7638], ["O", 0.3355, 0.782, 0.681], ["O", 0.258, 0.1494, 0.7935], ["Ge", 0.3281, 0.2517, 0.7597], ["O", 0.8069, 0.281, 0.7839], ["O", 0.3437, 0.7842, 0.7896], ["O", 0.6214, 0.3187, 0.9176], ["Ge", 0.0666, 0.0315, 0.8027], ["O", 0.8221, 0.8156, 0.6777], ["O", 0.681, 0.0269, 0.6782], ["Ge", 0.7539, 0.7446, 0.939], ["O", 0.1678, 0.3972, 0.9016], ["O", 0.482, 0.9765, 0.9642], ["O", 0.6821, 0.8306, 0.9633], ["Ge", 0.3218, 0.8447, 0.9447], ["Ge", 0.9877, 0.3221, 0.8901], ["Ge", 0.672, 0.659, 0.663], ["O", 0.6663, 0.8309, 0.6331], ["O", 0.7447, 0.3152, 0.8405], ["Ge", 0.0074, 0.3488, 0.6564], ["O", 0.8308, 0.6749, 0.9631], ["Mg", 0.9884, 0.8273, 0.6543], ["O", 0.1464, 0.0344, 0.8995], ["O", 0.1407, 0.5097, 0.6763], ["O", 0.6596, 0.6381, 0.8048], ["Mg", 0.172, 0.5033, 0.9439], ["O", 0.163, 0.1918, 0.7415], ["O", 0.3443, 0.6785, 0.7354], ["O", 0.3547, 0.1879, 0.9633], ["O", 0.8407, 0.3133, 0.6742], ["O", 0.2512, 0.3245, 0.8481], ["O", 0.4031, 0.1337, 0.862], ["Mg", 0.8184, 0.1495, 0.7097], ["O", 0.4362, 0.4443, 0.7626], ["Mg", 0.4726, 0.5874, 0.7225], ["O", 0.9877, 0.4768, 0.9628], ["Mg", 0.8405, 0.991, 0.6579], ["O", 0.5159, 0.0767, 0.8016], ["Ge", 0.5133, 0.3414, 0.9441], ["O", 0.9325, 0.7009, 0.9002], ["O", 0.0128, 0.5039, 0.6325], ["Ge", 0.0817, 0.6897, 0.8943], ["O", 0.1697, 0.3337, 0.9625], ["O", 0.5015, 0.5058, 0.6347], ["O", 0.1763, 0.8428, 0.9638], ["O", 0.6452, 0.4997, 0.6811], ["O", 0.8454, 0.1757, 0.6325], ["Ge", 0.2792, 0.9981, 0.886], ["Ge", 0.6134, 0.6171, 0.878], ["O", 0.0271, 0.9466, 0.8354], ["Mg", 0.1823, 0.1591, 0.9394], ["O", 0.9636, 0.8323, 0.7278], ["Ge", 0.123, 0.297, 0.7165], ["O", 0.3244, 0.6709, 0.6336], ["O", 0.4657, 0.2326, 0.7443], ["O", 0.8359, 0.0081, 0.7359], ["O", 0.3499, 0.0049, 0.7065], ["O", 0.6658, 0.68, 0.7454], ["O", 0.2967, 0.415, 0.7036], ["O", 0.0043, 0.0284, 0.9632], ["O", 0.6505, 0.3341, 0.9684], ["O", 0.5097, 0.4854, 0.964], ["Ge", 0.931, 0.4756, 0.8385], ["O", 0.716, 0.2506, 0.7285], ["Mg", 0.948, 0.8829, 0.8839], ["Mg", 0.7526, 0.411, 0.6947], ["Mg", 0.3311, 0.5071, 0.6621], ["O", 0.9536, 0.2038, 0.8606], ["O", 0.5298, 0.0116, 0.6337], ["O", 0.3736, 0.9691, 0.9144]]}, "definitions": "The barrier for holes is the channel's valence edge less the insulator's, and that for electrons is the insulator's conduction edge less the channel's. By our own rule, the glass's valence edge passes over one filled level for every 20 anions, which in oxides usually puts it 0.2 to 0.7 eV under the highest, and with nitrogen can put it further. Its conduction edge passes over up to as many empty levels that are spread over fewer than ten atoms.", "run_times": ["r²SCAN and HSE06 on the channel's crystal (8 atoms): 8 s on 16 vCPUs (Intel Xeon).", "melt, quench and vibrations of the glass with PET-MAD, 6 runs (117 atoms): 1,031 to 1,097 s each on 4 vCPUs (Intel Xeon).", "r²SCAN relaxation of the glass in the DFT code, 6 runs (117 atoms): 153 to 381 s each on 16 vCPUs (AMD EPYC, Intel Xeon).", "levels of the glass in the DFT code, once with HSE06 and twice with dielectric-dependent PBE0, 6 runs (117 atoms): 289 to 491 s each on 16 vCPUs (AMD EPYC).", "melt and quench of the insulator on the channel with PET-MAD, 10 runs (292 atoms): 1,388 to 2,058 s each on 16 vCPUs (AMD EPYC).", "r²SCAN relaxation of the stack in the DFT code, 10 runs (388 atoms): 175 to 1,020 s each on 16 vCPUs (AMD EPYC, Intel Xeon)."]}